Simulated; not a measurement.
{"formula": "GaAlSb2", "space_group": "P-4m2", "property": "point defect", "of": {"defect": "Co on Ga's site"}, "method": {"name": "HSE06 supercell at one k-point, with the atoms relaxed from where r²SCAN+rVV10 left them after a search in PBEsol, and corrected for its size, with r²SCAN+rVV10's changes of energy in a larger supercell of 96 atoms", "program": "VASP 6.6.1, with our DFT code for the band gap and the permittivities, and pydefect 0.10.1 for the correction", "known_error": "Twelve levels of V to Ni in five semiconductors, none an oxide or halide, lay 0.2 eV too near the valence band on average and up to 0.75; those tests had no larger supercell and no relaxation in the hybrid."}, "notes": ["Charges from +2 to −4 were calculated, in a supercell of 48 atoms whose images lie 11.5 Å apart. There, at one mean-value k-point, away from Γ, VASP relaxed 36 defect structures with PBEsol, and then, with r²SCAN+rVV10, the best at each charge that the defect held. A relaxation stops, often at its first step in the second functional, once it is predicted to gain under 4 meV more in the first or 8 meV in the second, and that gain is counted. One that runs out of steps may have up to 50 meV left. The size correction (after Kumagai and Oba) uses a static permittivity of 13.6.", "Where Co has a partly filled d or f shell, its levels are less sure, since its starting structures and spins are r²SCAN's, and a hybrid too can misplace such a shell.", "An electron that might trap itself beside it wasn't sought. Only the nearest neighbours are listed, so longer bonds may be left out.", "The remaining notes are on the crystal's structure and ground state.", "Without spin–orbit coupling, a narrow gap in r²SCAN+rVV10 of a compound of Sb, Te, Hg or Tl can be too wide as well as too narrow.", "With spin–orbit coupling a gap in r²SCAN+rVV10 is usually too narrow, so it needn't be nearer the real one than the gap without."], "caution": "Some of these results are doubtful; see the notes after them.", "values": {"host_band_gap_eV": 1.1, "stable_charges": [0, -1], "transition_levels": [{"charges": "0/-1", "above_valence_band_eV": null, "below_conduction_band_eV": null}]}, "structure": {"cell": {"a": 4.338, "c": 6.129}, "sites": [["Ga", "1a", 0, 0, 0], ["Al", "1c", 0.5, 0.5, 0.5], ["Sb", "2g", 0, 0.5, 0.2487]], "relaxed_in": "r²SCAN+rVV10", "starting_structure": "an ordered model of a disordered alloy, made by putting other elements into a structure from the Materials Project or the Crystallography Open Database and relaxing it with the learned potential PET-OMat"}, "ground_state": {"method": "r²SCAN+rVV10", "program": "our DFT code", "energy_above_hull_meV_per_atom": 4, "magnetic_order": "none"}, "notes_on_the_results": {"notes": ["VASP then relaxed the perfect cell and seven of the defect's structures in HSE06, on the same lattice but without dispersion forces. The perfect cell's atoms moved by up to 0.01 Å, which gained 0.00 eV, and the defect's structures were given the same moves beforehand. The valence-band top is the perfect cell's highest level, moved by r²SCAN's step from its k-point to the true top, and the gap of 1.1 eV is HSE06's by our DFT code. These values leave out spin–orbit coupling, which narrows the ground state's gap by 0.21 eV.", "A carrier is widely spread in the hybrid. In so small a cell its exchange with itself and the size correction then make its level too deep, so that isn't settled. In our tests such acceptors came out 0.15 to 0.35 eV deeper than measured.", "With r²SCAN+rVV10, VASP also relaxed the states that are stable or nearly so in a larger supercell, of 96 atoms whose images lie 15.0 Å apart, and corrected them likewise. That changed their energies by +0.03 eV at +1, +0.10 eV at 0, +0.01 eV at −1 and +0.01 eV at −2. HSE06 wasn't run in that cell, and its energies at those charges are given the same changes.", "As the Fermi level rises through the gap, the defect's charge goes from 0 to −1. (0/−1) isn't settled, and came out 0.13 eV above the valence-band top and 0.97 eV below the conduction-band bottom. No positive state was found to be stable in the gap.", "Counting from the valence-band top, the study from r²SCAN+rVV10's energies, in the same gap, has (0/−1) at 0.09 eV.", "At a charge of 0, with two unpaired electrons and 85% of the atoms' spin on one Co, it has 4 Sb at 2.61 Å, where Ga had 4 Sb at 2.65 Å. At a charge of −1, with three unpaired electrons and 94% of the atoms' spin on one Co, it has 4 Sb at 2.60 Å, where Ga had 4 Sb at 2.65 Å.", "In HSE06 some of the charge is in a band at a charge of +1 and −3, so those are left out.", "The defect's own relaxation in HSE06 gained 0.01 eV at +2, 0.10 eV at 0, 0.06 eV at −1, 0.06 eV at −2 and 0.01 eV at −4. At a charge of 0 a carrier has a wide orbital, which in so small a cell gains up to 0.09 eV too much by exchange with itself, so it may be bound that much less.", "Another form of this crystal is 1 meV per atom lower, so this one may be unstable to a distortion that this supercell can't hold."]}, "run_times": {"this_property": ["Our DFT code, r²SCAN single point, 2 runs (4 atoms): 5 s (72 k-points) and 13 s (360 k-points) on 4 vCPUs.", "Our DFT code, r²SCAN single point with band energies, 5 runs (4 atoms, 245 k-points): from 7 s (bands at 7 k-points) to 17 s (bands at 100 k-points) on 4 vCPUs, summing to 53 s.", "Our DFT code, HSE06 single point with band energies (4 atoms, 108 k-points, bands at 2 k-points): 31 s on 16 vCPUs (Intel Xeon).", "Our DFT code, r²SCAN DFPT Γ-point phonons, permittivity and Born charges with their ground state (4 atoms, 245 k-points, 1,568-point k-mesh for the density and further k-points of its own for the field's response): 66 s on 16 vCPUs (Intel Xeon).", "pydefect, finite-size charge corrections, 50 runs: 1 to 3 s each on 4 vCPUs, summing to 1.8 min.", "Its runs, timed or not, include those on the perfect crystal, and the semilocal search for the defect's structures."]}}